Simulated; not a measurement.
{"formula": "Na2MnGeS4", "space_group": "I-4", "property": "band gap", "method": {"name": "HSE06, without phonons or spin–orbit coupling", "program": "dft", "known_error": "In our tests on eight chalcogenides of divalent manganese, HSE06 missed the measured gap by 0.3 eV on average, and was about 1 eV too narrow in the one oxide."}, "notes": ["Whether the gap is direct is judged in the zone of the magnetic cell, which is twice as large as the crystal's primitive cell and folds its bands.", "Excitations within a partly filled d shell can absorb light far below this gap.", "The remaining notes are on the crystal's structure and ground state.", "r²SCAN can choose the wrong magnetic order, or give one to a crystal that really has none."], "structure": {"cell": {"a": 6.399, "c": 9.203}, "sites": [["Na", "2a", 0, 0, 0], ["Na", "2c", 0, 0.5, 0.25], ["Mn", "2b", 0, 0, 0.5], ["Ge", "2d", 0, 0.5, 0.75], ["S", "8g", 0.1876, 0.2723, 0.6225]], "relaxed_in": "r²SCAN", "starting_structure": "a calculated one, made by putting other elements into a structure from the Materials Project or the Crystallography Open Database and relaxing it with the learned potential PET-OMat"}, "values": {"band_gap_eV": 3.25, "gap_type": "indirect, but nearly direct", "least_direct_gap_eV": 3.26}, "ground_state": {"method": "r²SCAN", "program": "dft", "energy_above_hull_meV_per_atom": 14, "band_gap_eV": 2.1, "magnetic_order": "antiferromagnetic"}, "notes_on_the_results": {"notes": ["The remaining notes are on the crystal's structure and ground state.", "The crystal's relaxation began in space group C2 with 8 atoms in the primitive cell, and ended within 0.03 Å of the higher symmetry of space group I-4."]}, "run_times": {"this_property": ["HSE06 single point with band energies (16 atoms, 24 k-points, bands at 4 k-points, spin-polarised): 26 s on 16 vCPUs (AMD EPYC)."]}}